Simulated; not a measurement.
{"formula": "Ba2MnGaS5", "space_group": "Cmc2_1", "property": "altermagnetism and spin splitting", "method": {"name": "r²SCAN+rVV10", "program": "dft", "known_error": "Its classing of a given order agreed with a second analysis for all 137 antiferromagnets in our tests, and r²SCAN overstated the largest splitting by 40% in the one metal that we set against photoemission (Yang et al., arXiv:2405.12575)."}, "notes": ["These values belong to the calculated collinear order, which may well not be the real one, and another order would have others.", "The remaining notes are on the crystal's structure and ground state.", "r²SCAN+rVV10 can choose the wrong magnetic order, or give one to a crystal that really has none."], "caution": "Some of these results are doubtful; see the notes after them.", "structure": {"cell": {"a": 3.966, "b": 17.611, "c": 12.545}, "sites": [["Ba", "4a", 0, 0.1197, 0], ["Ba", "4a", 0, 0.138, 0.3769], ["Mn", "4a", 0, 0.2092, 0.663], ["Ga", "4a", 0, 0.4319, 0.2528], ["S", "4a", 0, 0.0663, 0.6488], ["S", "4a", 0, 0.2913, 0.0445], ["S", "4a", 0, 0.3105, 0.313], ["S", "4a", 0, 0.3389, 0.6836], ["S", "4a", 0, 0.497, 0.8986]], "relaxed_in": "r²SCAN+rVV10", "starting_structure": "a calculated one from the Alexandria database"}, "values": {"is_altermagnet": true, "largest_spin_moment_within_a_sphere_μB": 3.68, "wave_type": "d", "mean_splitting_in_the_top_1_eV_of_filled_states_eV": 0.006, "mean_splitting_in_the_bottom_1_eV_of_empty_states_eV": 0.0, "largest_splitting_in_those_filled_states_eV": 0.055, "is_clearly_below_other_sorts_of_order": false, "best_other_order_less_best_altermagnet_meV_per_magnetic_atom": 0.6}, "ground_state": {"method": "r²SCAN+rVV10", "program": "dft", "energy_above_hull_meV_per_atom": 78, "magnetic_order": "antiferromagnetic"}, "notes_on_the_results": {"notes": ["In the calculated order, spins are parallel out to 3.97 Å, and opposed in all of the Mn–Mn pairs at 6.73 Å and in none at 7.93 Å. The real crystal's pattern can be another.", "It is an altermagnet, of d-wave type. No translation or inversion takes one spin's atoms to the other's, but a twofold screw rotation does. So the two spins' bands are split, with a sign that changes across two surfaces through Γ. Of the orders that were searched, the best that isn't an altermagnet lies within 1 meV per Mn of it, which is too close to rank. That compares the best order of each sort on the structure and k-points of the search's rougher runs, and so leaves out what each gains by relaxing. An order that alternates from cell to cell is no altermagnet. For each of the 5 distinct ways to double the cell, the one that is most like this order was also run, with no atom moved from this order's own relaxed structure. The lowest of those, which alternates across the (001) planes, lies within 1 meV per Mn of it, which is too close to rank. The energy that is given for the best other order counts the lowest of the doubled cells too.", "The splittings leave out spin–orbit coupling, and are between each band and the same band of the other spin at its k-point. A mean splitting is over a mesh of 251 k-points that is skewed to keep off the planes where symmetry allows no splitting. The largest splitting found in the top 1 eV of the filled states is 0.055 eV, between −1.03 and −0.98 eV from the valence top, at a point near k = (0, 0.33, 0.17). Bands are paired in order of energy, which understates a splitting where they cross. Here k is in the reciprocal axes of the conventional cell.", "The remaining notes are on the crystal's structure and ground state.", "Calculated moments can open a gap as narrow as this crystal's in one that is really a metal, as r²SCAN's do in TaSe₂, though a real gap may also be wider."]}, "run_times": {"this_property": ["r²SCAN+rVV10 single point with band energies (18 atoms, 120 k-points, bands at 125 k-points, spin-polarised): 66 s on 16 vCPUs (AMD EPYC).", "r²SCAN+rVV10 single point, 6 runs (spin-polarised): from 22 s (18 atoms, 80 k-points) to 42 s (36 atoms, 40 k-points) on 16 vCPUs (AMD EPYC), summing to 3.2 min.", "Together these used 68 vCPU-minutes."]}}